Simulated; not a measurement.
{"formula": "YHBrCl", "space_group": "R3m", "property": "spin–orbit splittings at the band edges", "method": {"name": "r²SCAN with spin–orbit coupling", "program": "dft", "known_error": "In our tests on 11 semiconductors with no atom heavier than tellurium, r²SCAN's split-off energies were typically 5% under the measured ones (in Carrier and Wei, arXiv:cond-mat/0403409), while its gaps are usually too narrow, and its spin splittings have had only one test against measurement (Sakano et al., arXiv:1205.3005)."}, "notes": ["The bands, and so the gap, were made self-consistent with spin–orbit coupling, with no atom moved.", "Coordinates of k are in the reciprocal axes of the conventional cell.", "The remaining notes are on the crystal's structure and ground state.", "The gap of a halide in r²SCAN+rVV10 is typically 25 to 35% too narrow, by our tests."], "structure": {"cell": {"a": 3.773, "c": 20.257}, "sites": [["Y", "3a", 0, 0, 0], ["H", "3a", 0, 0, 0.3343], ["Br", "3a", 0, 0, 0.762], ["Cl", "3a", 0, 0, 0.5813]], "relaxed_in": "r²SCAN+rVV10", "starting_structure": "a calculated one from the Alexandria database"}, "values": {"r²SCAN_gap_without_the_coupling_eV": 4.38, "r²SCAN_gap_with_the_coupling_eV": 4.32, "valence_top_at": "near k = (0, 0.06, 1.44)", "conduction_bottom_at": "near k = (0.14, 0.01, 0)", "valence_spin_splitting_meV": 78, "valence_spin_splitting_coefficient_α_eV_Å": 0.45, "conduction_spin_splitting_meV": 12}, "ground_state": {"method": "r²SCAN+rVV10", "program": "dft", "energy_above_hull_meV_per_atom": 2, "magnetic_order": "none"}, "notes_on_the_results": {"notes": ["Without the coupling, the valence edge at the zone-boundary point k = (0, 0, 1.5) has three levels within 796 meV. With it, the second pair of levels there lies 658 meV lower than the first, and the third 994 meV lower. The closest fit to one threefold level has a split-off energy of 424 meV. That doesn't count as a value, since levels so far apart may be unrelated, and fit by chance.", "Without the coupling, the conduction edge isn't a threefold level that lies clear of the other bands, so it gets no split-off energy.", "Spins at the valence edge: the band's two branches lie 78 meV apart. The edge lies 0.108 Å⁻¹ from the zone-boundary point k = (0, 0, 1.5), where time reversal makes them meet, and 34 meV higher than the band there. Near that point they part by 2αk, with a linear coefficient α of 0.45 eV Å across [0 0 1] and next to nothing along it. The spins circle round the point at right angles to k, in Rashba's pattern. Their component along any one axis makes up at most 50% of their squared length, with each direction of k weighted by its splitting squared. Rashba's pattern makes up 100% of the spins' squared length, with the same weights.", "Spins at the conduction edge: the band's two branches lie 12 meV apart. The edge is a valley away from the k-points at which time reversal makes them meet, so it has no linear coefficient."]}, "run_times": {"this_property": ["r²SCAN single point, 2 runs (4 atoms): 4 s (108 k-points) and 6 s (500 k-points) on 4 vCPUs (AMD EPYC).", "r²SCAN single point with band energies, 2 runs (4 atoms, 108 k-points): 4 s (bands at 15 k-points) and 6 s (bands at 96 k-points) on 4 vCPUs (AMD EPYC).", "r²SCAN+SOC single point with band energies (4 atoms, 108 k-points, with a search for the band edges over many further k-points): 14 s on 4 vCPUs (AMD EPYC).", "Together these used 2.3 vCPU-minutes."]}}